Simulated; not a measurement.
{"formula": "Mg3Se2S", "space_group": "Cc", "property": "dielectric response", "method": {"name": "r²SCAN perturbation theory for the field, and r²SCAN+rVV10 finite displacements for the vibrations, at 0 K", "program": "dft", "known_error": "In our tests against measurements, in r²SCAN, electronic permittivities of main-group and closed-shell compounds were typically 4% too high (65 crystals), and static ones under 20 were 4% off (85, mostly measured at room temperature)."}, "notes": ["The indices and the reflectance, at normal incidence, hold well below the gap and above the vibrations, and the polarisability is by Clausius and Mossotti's relation. A single permittivity is a mean over directions, and the single index and the reflectance follow from the mean electronic permittivity. The principal indices are listed lowest first, and the birefringence is their spread.", "Tensors have x along a and y in the plane of a and b, and a Born tensor is that of the atom at its site's listed position, with a row for each direction of the field. An element's sites are numbered in the structure's order.", "The listed frequencies are harmonic, at Γ and transverse, with each degenerate set given once. Stability away from Γ wasn't calculated.", "The static permittivity is for a cell that keeps its shape, so it leaves out any part from a piezoelectric strain.", "The remaining notes are on the crystal's structure and ground state.", "The gap in r²SCAN+rVV10 is typically 20 to 30% too narrow, by our tests."], "values": {"static_permittivity": 6.51, "electronic_permittivity": 4.1, "ionic_permittivity": 2.41, "refractive_index": 2.02, "principal_refractive_indices": [2.024, 2.024, 2.025], "birefringence": 0.001, "reflectance_below_the_gap": 0.115, "electronic_polarisability_Å3_per_formula_unit": 18.0, "static_permittivity_tensor": [[6.51, 0, 0], [0, 6.51, 0], [0, 0, 6.51]], "electronic_permittivity_tensor": [[4.1, 0, 0], [0, 4.1, 0], [0, 0, 4.1]], "born_charges_e": [{"site": "Mg1", "mean": 1.92, "tensor": [[1.94, -0.02, 0.01], [-0.02, 1.92, 0.01], [0.01, 0.03, 1.9]]}, {"site": "Mg2", "mean": 1.88, "tensor": [[1.89, -0.01, 0], [-0.02, 1.87, 0], [0, 0.02, 1.88]]}, {"site": "Mg3", "mean": 1.88, "tensor": [[1.85, 0.01, -0.01], [-0.01, 1.9, 0], [-0.01, 0, 1.89]]}, {"site": "Se1", "mean": -1.84, "tensor": [[-1.81, -0.02, -0.01], [0.01, -1.86, 0], [-0.01, 0, -1.84]]}, {"site": "Se2", "mean": -1.84, "tensor": [[-1.85, -0.02, 0], [0.01, -1.83, 0.01], [0, -0.01, -1.85]]}, {"site": "S", "mean": -2.0, "tensor": [[-2.02, 0, 0], [0, -2.0, 0.01], [0, -0.01, -1.98]]}], "infrared_active_frequencies_cm-1": [62, 63, 79, 86, 96, 101, 121, 124, 132, 139, 183, 191, 197, 203, 221, 271, 271, 276, 277, 278, 280, 281, 292, 295, 301, 301, 315, 322, 326, 328, 330, 335, 336], "permittivity_that_each_adds": [0.0, 0.0, 0.0, 0.0, 0.0, 0.0, 0.0, 0.0, 0.0, 0.0, 0.01, 0.0, 0.02, 0.02, 0.01, 0.06, 0.04, 0.0, 0.31, 0.44, 0.02, 0.33, 0.02, 0.04, 0.06, 0.06, 0.0, 0.09, 0.3, 0.0, 0.27, 0.09, 0.19], "other_optical_frequencies_cm-1": [], "highest_polar_longitudinal_frequency_cm-1": 388}, "structure": {"cell": {"a": 7.143, "b": 12.379, "c": 7.138, "beta": 109.4}, "sites": [["Mg", "4a", 0, 0.0774, 0], ["Mg", "4a", 0.0032, 0.2436, 0.5133], ["Mg", "4a", 0.0176, 0.4162, 0.0138], ["Se", "4a", 0.3811, 0.0839, 0.1337], ["Se", "4a", 0.3824, 0.2525, 0.6336], ["S", "4a", 0.3818, 0.4186, 0.1342]], "relaxed_in": "r²SCAN+rVV10", "starting_structure": "a calculated one from the Alexandria database"}, "ground_state": {"method": "r²SCAN+rVV10", "program": "dft", "energy_above_hull_meV_per_atom": 39, "magnetic_order": "none"}, "notes_on_the_results": {"notes": ["Of the 2.41 that the ions add to the mean permittivity, 0.44 comes from the vibration at 278 cm⁻¹ (kinetic energy 80% Mg and 20% Se), 0.33 from that at 281 cm⁻¹ (78% Mg and 21% Se) and 0.31 from that at 277 cm⁻¹ (77% Mg and 23% Se). The polar vibrations' mean frequency, weighted by what each adds and taken over inverse squares, is 297 cm⁻¹. That leaves out those under 271 cm⁻¹, which together add only 0.07.", "The lowest optical vibration's kinetic energy is 68% Se and 26% Mg, and the highest one's 59% Mg and 40% S."]}, "run_times": {"this_property": ["r²SCAN+rVV10 finite-difference Γ-point phonons with their ground state (12 atoms, 36 k-points): 93 s on 16 vCPUs (AMD EPYC).", "r²SCAN DFPT permittivity and Born charges with their ground state (12 atoms, 36 k-points, further k-points of its own for the field's response): 87 s on 4 vCPUs (Intel Xeon Platinum 8259CL).", "Together these used 31 vCPU-minutes."]}}